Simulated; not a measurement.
{"formula": "Pt4Cu7", "space_group": "P1", "property": "plasma frequency and Fermi velocity", "method": {"name": "r²SCAN", "program": "The DFT code and BoltzTraP2 26.3.1", "known_error": "In our tests on 28 metals, its plasma frequencies missed the measured ones by 13% in the median and were mostly too high, most of all in the magnets Fe and FeSn, at 1.7 and 2.6 times the measured."}, "notes": ["BoltzTraP2 interpolated the bands from 6119 irreducible k-points. The sums over the Fermi surface are at 300 K, without spin–orbit coupling. The plasma frequency is Drude's, unscreened. All electrons are taken to have one mean free path λ, which isn't calculated. Correlations that make electrons heavier are left out."], "values": {"plasma_frequency_eV": 4.66, "rms_fermi_velocity_1e5_m_per_s": 5.11, "resistivity_times_mean_free_path_1e-16_ohm_m2": 12.9, "lowest_plasma_frequency_eV": 3.91, "highest_plasma_frequency_eV": 5.32, "resistivity_times_mean_free_path_along_best_axis_1e-16_ohm_m2": 10.4, "resistivity_times_mean_free_path_along_worst_axis_1e-16_ohm_m2": 16.9}, "structure": {"cell": {"a": 4.562, "b": 4.59, "c": 6.995, "alpha": 89.48, "beta": 83.83, "gamma": 79.97}, "sites": [["Pt", "1a", 0, 0, 0], ["Pt", "1a", 0.089, 0.8118, 0.633], ["Pt", "1a", 0.3683, 0.2649, 0.5366], ["Pt", "1a", 0.6438, 0.7171, 0.4326], ["Cu", "1a", 0.1876, 0.6242, 0.2572], ["Cu", "1a", 0.2785, 0.4492, 0.9066], ["Cu", "1a", 0.4561, 0.0927, 0.1685], ["Cu", "1a", 0.5468, 0.9023, 0.817], ["Cu", "1a", 0.7256, 0.5403, 0.0779], ["Cu", "1a", 0.8147, 0.3616, 0.7258], ["Cu", "1a", 0.9158, 0.1761, 0.3514]], "relaxed_in": "r²SCAN", "starting_structure": "a calculated one from the Alexandria database"}, "ground_state": {"method": "r²SCAN", "program": "dft", "energy_above_hull_meV_per_atom": 41, "magnetic_order": "none"}, "notes_on_the_results": {"notes": ["The plasma frequency is 5.32 eV at 6° from a, 4.64 at 11° from the normal to the ab plane and 3.91 at 12° from b, with a root mean square of 4.66. On their own k-mesh, these sums have 0.42 states per eV and atom at the Fermi level.", "The resistivity times λ is 10.4 × 10⁻¹⁶ Ω m² at 6° from a, 12.9 at 12° from the normal to the ab plane and 16.9 at 12° from the normal to the ac plane, with a harmonic mean of 12.9."]}, "run_times": {"this_property": ["r²SCAN single point with band energies, 16 runs (11 atoms, 324 k-points): from 22 s (bands at 320 k-points) to 2.0 min (bands at 765 k-points) on 16 vCPUs, summing to 17 min.", "BoltzTraP2, band interpolation and Boltzmann transport, 3 runs (11 atoms, 6 bands): from 9 s (272 irreducible k-points) to 42 s (2,042 irreducible k-points) on 4 vCPUs (AMD EPYC), summing to 66 s.", "BoltzTraP2, band interpolation and Boltzmann transport (11 atoms, 6 bands, 6,119 irreducible k-points): 78 s on 32 vCPUs (AMD EPYC).", "Together these used 5.4 vCPU-hours."]}}